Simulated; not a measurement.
{"formula": "Ti2Co4Al3", "space_group": "P-3m1", "property": "magnetic ground state among collinear orders", "method": {"name": "r²SCAN", "program": "dft", "known_error": "On metals of V to Ni other than oxides and halides in our tests, it told rightly whether a magnet has a net moment or is an antiferromagnet in 82 of 96, made strong magnets' net moments 14% too large on average, and gave moments to 13 of 22 that have no magnetic order. Its competing phases and elements may have used any of our builds. Put on one zero, their energies agreed within 0.13 meV per atom in nine of ten, but about one magnetic run in fifty ended in another state."}, "notes": ["The moments are spins alone, and a site's is that within a sphere whose radius is about 0.4 of its atom's shortest bond.", "A label such as Co1 counts that element's sites, in the structure's order.", "The polarisation is averaged over about 0.1 eV.", "Moments that are too large can reverse the polarisation's sign, as they do in iron.", "r²SCAN puts the magnetic metals Cr, Fe and Co too low in energy beside many of their compounds, so one that has been made can seem unstable, most of all where that element is among its competing phases.", "In our tests r²SCAN made most magnetic metals' net moments too large, a few by over half. A weak moment can be several times too large, and even a large one may not be real."], "caution": "Some of these results are doubtful; see the notes after them.", "values": {"magnetic_order": "ferromagnetic", "kind_of_order_is_decided_in_this_method": true, "net_moment_μB_per_formula_unit": 4.13, "magnetisation_T": 0.42, "site_moments_μB": {"Ti": -0.18, "Co1": 1.29, "Co2": 1.22}, "spin_polarisation_at_fermi_level_percent": 9, "list_of_orders": [{"order": "parallel spins", "energy_meV_per_magnetic_atom": 0}, {"order": "spins opposed in all of the Co1–Co1 pairs at 2.39 Å, none of the Co2–Co2 pairs at 2.92 Å and none of the Co1–Co2 pairs at 4.23 Å", "energy_meV_per_magnetic_atom": 11.6}, {"order": "spins opposed in none of the Co1–Co1 pairs at 2.39 Å, all of the Co2–Co2 pairs at 2.92 Å and all of the Co1–Co2 pairs at 4.23 Å", "energy_meV_per_magnetic_atom": 47}]}, "structure": {"cell": {"a": 4.156, "c": 7.695}, "sites": [["Ti", "2d", "1/3", "2/3", 0.2111], ["Co", "2c", 0, 0, 0.3449], ["Co", "2d", "1/3", "2/3", 0.8918], ["Al", "1a", 0, 0, 0], ["Al", "2d", "1/3", "2/3", 0.5761]], "relaxed_in": "r²SCAN", "starting_structure": "a calculated one from the Alexandria database"}, "ground_state": {"method": "r²SCAN", "program": "dft", "energy_above_hull_meV_per_atom": 76}, "notes_on_the_results": {"notes": ["By their coarse meshes of k-points, the list's energies can be several meV off.", "This is the lowest state found from 18 collinear starts. The list's distances and energies, per Co, are from rougher runs with fewer k-points, on the structure relaxed from parallel spins. With the two compared states relaxed and with the full k-points, the best other state lies 7.1 meV per Co higher. The list leaves out further states, from +59 up.", "It isn't a half-metal: the minority spin has a gap of 0.53 eV, but the Fermi level lies 0.22 eV above it."]}}